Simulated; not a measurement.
{"formula": "La2Mo3O12", "space_group": "C2/c", "property": "large polarons", "method": {"name": "r²SCAN, by Fröhlich's model and Feynman's solution of it, from the band masses, the Born charges and the vibrations at Γ", "program": "dft", "known_error": "In our tests on six simple semiconductors and halides, the electrons' coupling lay within 20% of the value that follows from measurements in five (listed by Devreese, arXiv:cond-mat/0004497) and was half of it in CuCl (whose measured phonon we took from memory), and holes, edges of d or f bands and compounds of Pb, Bi or Po weren't tested."}, "notes": ["Masses are in electron masses, at the polar phonons' energy from each band edge, and α is the Fröhlich coupling. The model leaves out short-range forces, which can trap a carrier whatever its α.", "Here k is in the reciprocal vectors of the cell that is given.", "The remaining notes are on the crystal's structure and ground state.", "In a wide-gap oxide of Ti, V, Nb, Ta, Mo or W, the gap in r²SCAN is typically 0 to 15% below the measured edge of absorption, by our tests."], "caution": "Some of these results are doubtful; see the notes after them.", "values": {"electron_frohlich_coupling": null, "electron_polaron_binding_meV": null, "electron_polaron_mass_m_e": null, "hole_frohlich_coupling": null, "hole_polaron_binding_meV": null, "hole_polaron_mass_m_e": null, "mean_longitudinal_polar_phonon_meV": 52}, "structure": {"cell": {"a": 7.594, "b": 11.909, "c": 12.035, "beta": 108.26}, "sites": [["La", "8f", 0.1706, 0.1236, 0.0908], ["Mo", "4e", 0, 0.8751, 0.25], ["Mo", "8f", 0.1656, 0.3708, 0.5746], ["O", "8f", 0.0169, 0.447, 0.9007], ["O", "8f", 0.0621, 0.2748, 0.4616], ["O", "8f", 0.1203, 0.2036, 0.8797], ["O", "8f", 0.157, 0.0442, 0.4576], ["O", "8f", 0.1622, 0.0385, 0.7168], ["O", "8f", 0.232, 0.1978, 0.291]], "relaxed_in": "r²SCAN", "starting_structure": "a calculated one from the Materials Project"}, "ground_state": {"method": "r²SCAN", "program": "dft", "energy_above_hull_meV_per_atom": 0, "magnetic_order": "none"}, "notes_on_the_results": {"notes": ["ε∞ is 3.83 and ε₀ is 12.0, and 1/ε∞ − 1/ε₀, as a mean over directions, is 0.177. The longitudinal polar modes that screen most lie between 21 and 117 meV. One mean stands for them only roughly.", "Electrons, at the zone-boundary point k = (0, 1, 0): the conductivity mass is 3.7, and α uses ⟨√m⟩² = 4.6, over 2 bands. Summed over the polar modes, α is 6.51, and with a mean phonon of 52 meV the length √(ħ/2mω) is 4.0 Å. The polaron is bound by 384 meV, and its mass is 72. With the band's anisotropy, the coupling is taken to add to the polaron's mass as α = 7.38 would in a round band. The bands' mixing, which is left out, would make the polaron heavier. By direction and band, the masses run from about 1.7 to 26 or more, so one mass stands for them only roughly. The polaron's binding and mass are unsure, since so strongly coupled a carrier may well trap itself and hop, which a large polaron's model doesn't describe. None of these numbers for the electrons counts as a value, since in r²SCAN another valley at Γ, or a flat stretch of the band, lies within 0.05 eV of their edge, and the model leaves that out.", "Holes, at Γ: the conductivity mass is 3.3, and α uses ⟨√m⟩² = 4.9. Summed over the polar modes, α is 6.71, and with a mean phonon of 52 meV the length √(ħ/2mω) is 3.8 Å. The polaron is bound by 401 meV, and its mass is 350. With the band's anisotropy, the coupling is taken to add to the polaron's mass as α = 9.87 would in a round band. By direction and band, the masses run from about 1.7 to 26 or more, so one mass stands for them only roughly. The polaron's binding and mass are unsure, since so strongly coupled a carrier may well trap itself and hop, which a large polaron's model doesn't describe. None of these numbers for the holes counts as a value, since in r²SCAN another valley at a point near k = (0.66, 0, −0.3), or a flat stretch of the band, lies within 0.05 eV of their edge, and the model leaves that out."]}, "run_times": {"this_property": ["r²SCAN DFPT Γ-point phonons, permittivity and Born charges with their ground state (34 atoms, 18 k-points, further k-points of its own for the field's response): 4.8 min on 4 vCPUs (AMD EPYC 9R45).", "r²SCAN single point with band energies, 6 runs (34 atoms, 18 k-points): from 5 s (bands at 5 k-points) to 49 s (bands at 105 k-points) on 16 vCPUs (AMD EPYC), summing to 2.1 min.", "Together these used 52 vCPU-minutes."]}}